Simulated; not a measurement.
{"formula": "K2BaCd2H8", "space_group": "R-3m", "property": "refractive index and optical absorption", "method": {"name": "r²SCAN by independent particles, moved to HSE06's gap, without excitons, local fields, phonons or spin–orbit coupling", "program": "dft", "known_error": "In our tests on 54 crystals with direct gaps over 1.2 eV, it missed the refractive index measured below the gap by 3% on average, while Abbe numbers were about a quarter too high, and absorption near the edge was often only half the measured."}, "notes": ["Coordinates of k are in the reciprocal axes of the conventional cell.", "The remaining notes are on the crystal's structure and ground state.", "The gap in r²SCAN is typically 20 to 30% too narrow, by our tests."], "structure": {"cell": {"a": 5.773, "c": 22.245}, "sites": [["K", "6c", 0, 0, 0.2024], ["Ba", "3a", 0, 0, 0], ["Cd", "6c", 0, 0, 0.4079], ["H", "6c", 0, 0, 0.3249], ["H", "18h", 0.1599, 0.8401, 0.0995]], "relaxed_in": "r²SCAN", "starting_structure": "a calculated one, made by putting other elements into a structure from the Materials Project or the Crystallography Open Database and relaxing it with the learned potential PET-OMat"}, "values": {"refractive_index_at_long_wavelengths": 1.87, "electronic_permittivity": 3.51, "refractive_index_at_589_nm": 1.94, "refractive_index_at_589_nm_by_polarisation": {"across c": 1.95, "along c": 1.91}, "birefringence_at_long_wavelengths": 0.026, "birefringence_at_589_nm": 0.037, "abbe_number": 18, "onset_of_direct_absorption_at_1_per_μm_eV": 4.6, "onset_above_band_gap_eV": 0.19, "onset_of_direct_absorption_at_10_per_μm_eV": 4.66, "direct_absorption_at_589_nm_per_μm": 0, "efficiency_of_an_ideal_solar_cell_0.5_μm_thick_by_direct_absorption_percent": 0.0}, "ground_state": {"method": "r²SCAN", "program": "dft", "energy_above_hull_meV_per_atom": 0, "magnetic_order": "none"}, "notes_on_the_results": {"notes": ["Every transition is moved up by 0.59 eV, which makes the least direct gap 4.60 eV, as in HSE06. The band gap in HSE06 is 4.41 eV, and without phonons nothing is absorbed between the two.", "The transition across r²SCAN's least direct gap, at the zone-boundary point k = (0, 0, 1.5), is allowed: its Kane energy 2|p|²/m is 1.47 eV, as a mean over polarisations (1.9 across c and 0.69 along c). Several states lie at each end, and the Kane energy is summed over those at one end.", "The polarisations' onsets lie close together: their spread, from where one reaches 1 per μm to where all do, is 0.05 eV.", "Up to 12 eV, the mean ε₂, smoothed by 0.1 eV, has peaks of 5.1 at 4.9 eV, 4.9 at 5.6 eV and 4.8 at 7.2 eV.", "The onsets share the error of HSE06's gap. In our tests on crystals other than halides to which it gave 4 to 6 eV, HSE06 missed 14 measured band gaps by 0.4 eV on average, nearly always too narrow, and 28 edges of absorption by as much, either way."]}, "run_times": {"this_property": ["HSE06 single point with band energies (13 atoms, 25 k-points, bands at 7 k-points): 20 s on 16 vCPUs (Intel Xeon).", "r²SCAN single point with independent-particle optics (13 atoms, 108 k-points, 87 bands, k·p interpolation between the k-points): 42 s on 4 vCPUs (Intel Xeon).", "r²SCAN single point with independent-particle optics (13 atoms, 108 k-points, 1 k-point for the optics, 30 empty bands): 8 s on 4 vCPUs (Intel Xeon).", "Together these used 8.7 vCPU-minutes."]}}